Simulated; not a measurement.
{"formula": "Ca2YIrO6", "space_group": "P2_1/c", "property": "electric field gradients and quadrupole couplings", "method": {"name": "r²SCAN", "program": "dft", "known_error": "These runs use the DFT code's usual PAW data, as the ground state did."}, "notes": ["The gradients are for atoms at rest. Vzz is the tensor's principal value of largest size. A coupling is the size of eQVzz/h, for the isotope's tabulated quadrupole moment Q (Stone, IAEA, INDC(NDS)-0833, 2021). A site's number counts its element's sites in the structure's order.", "Spin–orbit coupling is left out, which can move the gradients at and beside Ir. In our tests it moved some heavy elements' by next to nothing, and Bi's in Bi₂Se₃ by over half.", "The gradients are those of the magnetic state, whose order, uneven filling of the orbitals or slight distortion can give a site a gradient or an asymmetry that the structure's symmetry forbids. Where it makes a site's atoms differ, the largest is given. An NQR line leaves out the hyperfine field of that order, which would split it.", "The gradient at Ir depends on how its open d shell is filled, which spin–orbit coupling, left out here, can change. In our tests on four salts of Fe with nearly degenerate d orbitals, the splittings were mostly 1.6 to 3 times too large.", "The remaining notes are on the crystal's structure and ground state.", "Without a U, r²SCAN can turn an insulating oxide or halide with moments into a metal.", "The magnetic orders were compared without spin–orbit coupling, which is strong on Ir, and can change which is lowest.", "r²SCAN can give a metal moments that are too large, or that the real one lacks, and can choose the wrong order."], "caution": "Some of these results are doubtful; see the notes after them.", "structure": {"cell": {"a": 5.552, "b": 5.776, "c": 9.64, "beta": 124.23}, "sites": [["Ca", "4e", 0.2688, 0.0582, 0.7504], ["Y", "2a", 0, 0, 0], ["Ir", "2d", 0.5, 0, 0.5], ["O", "4e", 0.1583, 0.0423, 0.2684], ["O", "4e", 0.2686, 0.6869, 0.0542], ["O", "4e", 0.3811, 0.2161, 0.0617]], "relaxed_in": "r²SCAN", "starting_structure": "a calculated one from the Alexandria database"}, "values": {"sites": {"Ca": {"Vzz_1e21_V_per_m2": -2.51, "asymmetry": 0.47, "isotope": "43Ca", "quadrupole_coupling_size_MHz": 2.48, "highest_NQR_line_MHz": 0.519}, "Y": {"Vzz_1e21_V_per_m2": 2.26, "asymmetry": 0.72}, "Ir": {"Vzz_1e21_V_per_m2": 16.5, "asymmetry": 0.45, "Vzz_axis": "at 49° to its shortest bond (to O)", "isotope": "191Ir", "quadrupole_coupling_size_MHz": 325, "highest_NQR_line_MHz": 168}, "O1": {"Vzz_1e21_V_per_m2": 7.69, "asymmetry": 0.19, "isotope": "17O", "quadrupole_coupling_size_MHz": 4.76, "highest_NQR_line_MHz": 1.42}, "O2": {"Vzz_1e21_V_per_m2": 6.96, "asymmetry": 0.41, "isotope": "17O", "quadrupole_coupling_size_MHz": 4.31, "highest_NQR_line_MHz": 1.25}, "O3": {"Vzz_1e21_V_per_m2": 7.54, "asymmetry": 0.22, "isotope": "17O", "quadrupole_coupling_size_MHz": 4.67, "highest_NQR_line_MHz": 1.39}}}, "ground_state": {"method": "r²SCAN", "program": "dft", "energy_above_hull_meV_per_atom": 43, "magnetic_order": "ferromagnetic"}, "notes_on_the_results": {"notes": ["By Löwdin's projections in the DFT code, Ir's d orbitals hold 6.74 electrons, and dxy + dx²−y² − (dxz + dyz)/2 − dz² is +0.21, with z along the axis of Vzz. These counts move charge from anions to cations, so they compare only between sites with like neighbours, and to about 0.03 electron. A positive imbalance makes Vzz more positive, but uneven p orbitals, which aren't counted, often outweigh it.", "The gradient at Ir is less sure than the known error says.", "At Ca, Y, O1, O2 and O3, a coarser mesh of k-points may change the gradient by up to a quarter, or by 0.04 × 10²¹ V/m² where it is small.", "The remaining notes are on the crystal's structure and ground state.", "Spin–orbit coupling takes the ground state's density of states at the Fermi level from 0.28 to 0.21 per eV per atom.", "By the formula's charges, its Ir has four 5d electrons, and in an octahedron spin–orbit coupling usually leaves such an ion with no moment (J = 0). So the real crystal may well have no moments on Ir, and no order of them. In our tests K₂OsBr₆ and Ba₂YIrO₆ kept their moments even with the coupling, though both are really non-magnetic (Warzanowski et al., doi:10.1103/PhysRevB.108.125120, 2023; and Hammerath et al., arXiv:1707.06027, 2017)."]}, "run_times": {"this_property": ["r²SCAN single point with electric field gradients (20 atoms, 720 k-points, spin-polarised): 1.8 min on 16 vCPUs (Intel Xeon).", "r²SCAN single point with electric field gradients on a coarser k-mesh as a check (20 atoms, 350 k-points, spin-polarised): 81 s on 16 vCPUs (Intel Xeon).", "r²SCAN single point (20 atoms, 576 k-points, spin-polarised): 2.4 min on 16 vCPUs (AMD EPYC).", "Together these used 89 vCPU-minutes."]}}